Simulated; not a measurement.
{"formula": "NiCr2O4", "space_group": "Fd-3m", "property": "relaxed structure and ground state", "method": {"name": "rVV10", "program": "VASP 6.6.1", "in_general": "The crystal is relaxed with density functional theory in VASP, a plane-wave PAW code, using rVV10, a nonlocal van der Waals functional, with spin. DFT starts from a learned potential's guess (PET-MAD or PET-OMat) where that lies near the starting structure, and from the starting structure too where the guess goes far. A few collinear magnetic orders are tried wherever a moment survives, and the relaxation keeps the starting symmetry unless such an order lowers it. All this is at 0 K, for perfectly ordered crystals, without zero-point energy, spin–orbit coupling or a Hubbard U. VASP gives the energies, forces and stresses, and our own optimiser moves the atoms and the cell, with the stress corrected for the finite cutoff.", "caveats": ["This functional's exchange is a GGA's, which makes a magnetic insulator's gap far too narrow, or closes it. In our test rev-vdW-DF2 gave NiCl₂ 1.0 eV, where HSE06 gave 4.2.", "The ground state's runs didn't search the filling of the open d or f shell, so a state of lower energy, perhaps with a gap, may have been missed."]}, "notes": ["This functional's exchange is a GGA's, which makes a magnetic insulator's gap far too narrow, or closes it. In our test rev-vdW-DF2 gave NiCl₂ 1.0 eV, where HSE06 gave 4.2."], "structure": {"origin_choice": 2, "cell": {"a": 8.359}, "sites": [["Ni", "8a", 0.125, 0.125, 0.125], ["Cr", "16d", 0.5, 0.5, 0.5], ["O", "32e", 0.2615, 0.2615, 0.2615]], "relaxed_in": "rVV10", "starting_structure": "a measured one from the Crystallography Open Database", "before_relaxation": {"space_group": "Fd-3m", "origin_choice": 2, "cell": {"a": 8.309}, "sites": [["Ni", "8a", 0.125, 0.125, 0.125], ["Cr", "16d", 0.5, 0.5, 0.5], ["O", "32e", 0.2615, 0.2615, 0.2615]]}}, "values": {"volume_Å3_per_atom": 10.43, "density_g_per_cm3": 5.16, "formation_energy_eV_per_atom": -1.782, "band_gap_eV": 0.0, "magnetic_order": "ferrimagnetic", "net_spin_moment_μB_per_formula_unit": 1.0, "largest_atomic_spin_moment_μB": 2.24}, "measured": ["Measured at 302 K: a = 8.309 Å (Ueno et al., Acta Crystallographica C, 1999; COD 2009226). The relaxed volume is 1.8% larger. In the measured cell, the relaxed fractional coordinates put every atom within 0.01 Å of its measured place."], "notes_on_the_results": {"notes": ["Relaxed NiCr₂O₄: space group Fd-3m, 14 atoms in the primitive cell, 10.43 Å³ per atom, 5.16 g/cm³", "Neighbours: Ni has 4 O at 1.98 Å [NiO₄ tetrahedron]. Cr has 6 O at 2.00 Å [CrO₆ octahedron, angles 84 to 96°]. O has 1 Ni at 1.98 Å and 3 Cr at 2.00 Å. The shortest Cr–Cr distance is 2.96 Å, Ni–Cr 3.47 Å and Ni–Ni 3.62 Å.", "Formation energy: −1.782 eV per atom, from ferromagnetic fcc Ni (space group Fm-3m), antiferromagnetic bcc Cr (space group Im-3m) and O₂ molecules.", "Magnetism: ferrimagnetic, with a net moment of 1.00 μB per formula unit (μ₀M = 0.160 T). Spins are opposed in half of the Cr–Cr pairs at 2.96 Å and in 3/4 of the Cr–Ni pairs at 3.47 Å. The moments within atomic spheres, whose radii are about 0.4 of each atom's shortest bond and so grow with it, are Ni −1.30; Cr 2.19 and −2.24; O −0.05 μB.", "This is the lowest state found from 11 collinear starts. On the structure relaxed from parallel spins, rougher runs with fewer k-points give the states these energies in meV per Ni or Cr atom, by the share of pairs that are opposed: Cr opposed to Ni (none of Cr–Cr at 2.96 Å, all of Cr–Ni at 3.47 Å and none of Ni–Ni at 3.63 Å), 0; this order (half of Cr–Cr at 2.96 Å, 3/4 of Cr–Ni at 3.47 Å and none of Ni–Ni at 3.63 Å), +3.3; 2/3 of Cr–Cr at 2.96 Å, half of Cr–Ni at 3.47 Å and half of Ni–Ni at 3.63 Å, +24. With each relaxed and with the full k-points, this state lies 5.9 meV per Ni or Cr atom below the state that parallel spins led to. The order that is lowest in the list ends 5.9 meV per Ni or Cr atom above this one. Some spins of a parallel start turned over by themselves, so there is no relaxed parallel state to compare with. The list leaves out further states, from +27 up.", "This order strains the crystal by up to 1.8% and shifts atoms by up to 0.02 Å, which is averaged out in the structure above. Before that averaging, Ni has 4 O (1 at 1.96 and 3 at 1.98 Å).", "Band gap (rVV10): none, so it is a metal. The density of states at the Fermi level, averaged over about 0.1 eV, is 0.51 per eV per atom. Its spin polarisation is 100%, in favour of the majority spin. It is a half-metal: the minority spin has a gap of 1.41 eV, with the Fermi level 0.38 eV above the gap's lower edge."]}, "run_times": {"this_calculation": ["VASP, rVV10 single point, 14 runs (14 atoms): from 68 s (5×5×5 k-mesh, light settings) to 7.7 min (5×5×5 k-mesh, spin-polarised, light settings) on 16 vCPUs, summing to 44 min.", "VASP, rVV10 single point, 3 runs (28 atoms, spin-polarised): from 8.8 min (64 k-points, light settings) to 17 min (150 k-points) on 32 vCPUs (AMD EPYC), summing to 36 min.", "The learned potential PET-OMat, finite-difference Hessian to precondition DFT's relaxation, 5 runs: from 8 s (14 atoms) to 22 s (28 atoms) on 4 vCPUs, summing to 69 s.", "VASP, rVV10 relaxation, 2 runs (14 atoms, 5×5×5 k-mesh, spin-polarised, 5 steps): 10 to 11 min each on 16 vCPUs (Intel Xeon).", "VASP, rVV10 relaxation, 2 runs (28 atoms, spin-polarised): 55 min (72 k-points, 3 steps) and 76 min (36 k-points, 9 steps) on 32 vCPUs (AMD EPYC).", "VASP, rVV10 relaxation, unfinished (28 atoms, 64 k-points, spin-polarised): 10 h on 32 vCPUs (AMD EPYC).", "VASP, rVV10 single point with band energies (14 atoms, 7×7×7 k-mesh, bands at 136 k-points, spin-polarised): 17 min on 16 vCPUs (Intel Xeon).", "Together these used 431 vCPU-hours."]}}